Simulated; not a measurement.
{"step": "Ta(CH3)2(NH3)Cl2* → Ta(CH3)2(NH2)Cl2* + H*", "face": "ε-TaN(10-11)", "about": "Part of a network of reactions for the thermal atomic layer deposition of TaN on itself. The slab was cut from the crystal at rev-vdW-DF2's lattice (a = 5.210, c = 2.913 Å), and is 9.2 Å thick, with its lowest 58% of atoms held and N outermost. In rev-vdW-DF2 it had the lowest surface energy of 12 endings with the film's own formula, of 4 low-index faces that aren't polar, each in its smallest cell. In rev-vdW-DF2's tests of this slab with Cl, CO and an adatom, a finer k-mesh than the energies' moved an energy of adsorption by up to 0.02 eV (0.7%), a wider cell (where the site was the same) by 0.006 eV (0.3%), and more held layers by 0.03 eV (1.1%), where the percentages are of those energies' mean size. Vibrations are taken on a rigid slab, so by the reduced mass the stretch of a bond to one of its N, other than H's, can be a quarter or more too low. The film is taken to be this form of the crystal, though it may grow in another, or be amorphous.", "method": "Plane-wave PAW DFT in our DFT code. rev-vdW-DF2 made the structures and vibrations, from starts that learned potentials proposed, and r²SCAN+rVV10, optB88-vdW and RPBE are single points on those structures. optB88-vdW is close kin to rev-vdW-DF2, so their agreement shows little, and RPBE has no dispersion, so it binds large fragments too weakly. A star marks what is adsorbed. Each fragment is alone in its cell on a clean face, where a film that grows is crowded and rough. Energies are electronic, with no zero-point energy unless they say so. The slab is Ta48N48, with its lowest 56 atoms held, in a cell of 1.12 nm² by 27.5 Å, with a dipole correction. Its k-mesh is 2×2 shifted for structures and 3×3 shifted for energies, which are extrapolated from a Gaussian smearing of 0.2 eV. Each energy had a search for lower electronic states. rev-vdW-DF2's also tested for a magnet, and the other methods have spin only where it found one. Wavenumbers are with the slab held still, so by the reduced mass the stretch of a bond to one of its atoms is too low, by up to about half where that atom is much the lighter. Reactants and products are each at their lowest found, and apart, from runs that aren't among those timed here. Atoms count as bonded within 1.22 times the sum of their covalent radii plus 0.1 Å, and hollows of different stacking aren't told apart.", "search": "The learned potential PET-MAD began 18 scans and 40 guesses with the bonds half made, and refined the lowest, which it also tried at 24 other places. Another learned potential climbed from 32 copies of the lowest tops. DFT tried 3 of the lowest paths, and a lower one may exist. Moves between sites and conformers are taken to be faster than the step. One calculator jumped between all these structures, which is the likely cause of any warning on its trajectory's energy.", "known_errors": ["Against 15 barriers of small molecules on Ru, Rh, Ir and NiAl, derived from measurements (three are those of functionals that match molecular beams, one of them RPBE), the mean absolute error was 0.41 eV (46% of the mean size) in rev-vdW-DF2, 0.50 (55%) in r²SCAN+rVV10, 0.35 (39%) in optB88-vdW and 0.16 (18%) in RPBE. On average rev-vdW-DF2 put the 7 from the gas 0.56 eV (77%) too low, the 5 splittings on the surface 0.29 eV (31%) too low and the 3 recombinations 0.28 eV (22%) too high. In rev-vdW-DF2, 29 differences between them of over 0.2 eV (0.87 on average) were 58% off, and 86% had the right sign. So rev-vdW-DF2 missed our pass mark (0.2 eV and 25%, with differences under 50% off and 85% right in sign). RPBE met it. Trends between faces are barely tested. No measured case had a halogen, a precursor or a large ligand, or was on Mo or a silicide.", "In all 26 whole reactions that were checked against tabulated enthalpies (of metal halides, carbonyls and RuO₄), all four methods put the way from the gaseous precursor to the film too far uphill, by a mean 1.6 to 1.9 eV a molecule (47% to 57% of the mean size). Their spread doesn't show this error, and how it's shared among the steps is unknown.", "A random 162 steps were searched again on PET-MAD alone, about three times as hard and from another seed. In rev-vdW-DF2 its top was over 0.1 eV lower (about 14% of a typical barrier) in 24, and that much higher in 11. Only 10 of the lower ones were converged saddles that lead to the products, and those were at most 0.5 eV lower.", "As a test of the program alone, VASP made r²SCAN+rVV10 single points on the same structures for 1099 steps of smaller fragments without spin. Its barriers differed from our DFT code's by a mean 0.004 eV (0.6% of their mean size), and by at most 0.03."], "outcome": "The top is a saddle that was converged on DFT's forces, with a negative curvature along its mode. DFT relaxations from its two sides gave the structures before and after it. Those could stop at 0.05 eV/Å, so either may be a shelf and no true minimum.", "top_above_the_reactants_eV": {"rev-vdW-DF2": 0.97, "r²SCAN+rVV10": 1.0, "optB88-vdW": 1.0, "RPBE": 1.06, "range": "0.09 eV, 9% of their mean size (0.03 eV without RPBE)"}, "reaction_energy_eV": {"rev-vdW-DF2": -1.37, "r²SCAN+rVV10": -1.44, "optB88-vdW": -1.26, "RPBE": -0.82, "range": "0.62 eV, 51% of their mean size (0.18 eV without RPBE)", "signs": "agree"}, "rates": {"about": "By transition-state theory, at kT/h over the highest in free energy of the top and the two sides, with no tunnelling, diffusion or count of equivalent paths. Where two fragments meet, a constant is per site, and is to be multiplied by both coverages. The adsorbate's atoms vibrate harmonically on a rigid slab, with imaginary modes and those under 50 cm⁻¹ raised to that, which understates the entropy of what is loosely bound.", "°C": [200, 300, 400], "forward": {"rev-vdW-DF2_zero_point_change_to_the_top_eV": -0.19, "rev-vdW-DF2_prefactor_over_the_top_at_300_°C_per_s": "4.5e+12", "log10_rate_constant_per_s": {"rev-vdW-DF2": [4.3, 5.8, 6.8], "r²SCAN+rVV10": [4.0, 5.5, 6.6], "optB88-vdW": [4.1, 5.6, 6.7], "RPBE": [3.4, 5.0, 6.2], "range": [0.9, 0.8, 0.6], "range_without_RPBE": [0.3, 0.3, 0.2]}}, "backward": {"rev-vdW-DF2_zero_point_change_to_the_top_eV": -0.08, "rev-vdW-DF2_prefactor_over_the_top_at_300_°C_per_s": "1.8e+14", "log10_rate_constant_per_s": {"rev-vdW-DF2": [-10.0, -5.7, -2.7], "r²SCAN+rVV10": [-11.0, -6.5, -3.3], "optB88-vdW": [-9.1, -4.9, -2.0], "RPBE": [-5.0, -1.5, 0.9], "range": [6.0, 5.0, 4.2], "range_without_RPBE": [1.9, 1.6, 1.3]}}}, "in_rev-vdW-DF2": {"apart": {"Ta(CH3)2(NH3)Cl2*": "Ta to 1 N and 2 Ta; Cl to 2 Ta; Cl to 1 Ta", "Ta(CH3)2(NH2)Cl2*": "Ta to 2 N and 3 Ta; C to 1 Ta (×2); H to 1 Ta; Cl to 1 Ta; N to 2 Ta", "H*": "H to 2 Ta"}, "along_the_path": {"before": {"eV_against_the_top_on_the_structures_mesh": -0.88, "parting_N12–H13_Å": 1.03, "bonded": "Ta to 1 N and 2 Ta; Cl to 1 Ta (×2)"}, "top": {"eV_against_the_top_on_the_structures_mesh": 0.0, "parting_N12–H13_Å": 1.52, "bonded": "Ta to 1 N and 3 Ta; Cl to 1 Ta (×2); H to 1 N"}, "after": {"eV_against_the_top_on_the_structures_mesh": -2.87, "parting_N12–H13_Å": 2.56, "bonded": "Ta to 2 N and 4 Ta; C to 1 Ta; H to 1 Ta; Cl to 2 Ta; Cl to 1 Ta; N to 1 Ta; H to 1 N"}}, "at_the_top": {"bonds_to_the_slab_Å": {"Ta1–N(s)": [2.15], "Ta1–Ta(s)": [2.94, 3.4, 3.64], "Cl10–Ta(s)": [2.45], "Cl11–Ta(s)": [2.46], "H13–N(s)": [1.19]}, "own_bonds_Å": {"Ta1–C2": 2.19, "Ta1–C6": 2.24, "Ta1–Cl10": 2.64, "Ta1–Cl11": 2.68, "Ta1–N12": 2.16}, "bader_charge_e": -0.16, "bader_charges_e": {"Ta1": 2.03, "C2": -0.38, "C6": -0.39, "Cl10": -0.62, "Cl11": -0.64, "N12": -1.2}, "work_function_eV": {"clean": 4.28, "with_it": 4.29}, "d_band_centre_of_the_bonded_atoms_when_clean_eV": 0.88, "largest_move_of_a_slab_atom_Å": 0.14, "wavenumbers_cm-1": "906i 41 63 74 87 101 119 136 165 184 184 217 235 237 267 281 306 318 375 446 466 530 547 642 652 670 719 770 1129 1166 1191 1333 1383 1389 1403 1430 1500 2770 2916 2934 2988 3000 3014 3336 3414", "structure_Å": "Ta1 0.00 0.00 1.63; C2 1.93 -0.68 2.40; H3 2.22 -0.22 3.36; H4 2.73 -0.46 1.65; H5 1.92 -1.77 2.52; C6 -0.73 -0.01 3.75; H7 -0.33 0.86 4.30; H8 -1.82 -0.02 3.88; H9 -0.32 -0.92 4.22; Cl10 -1.62 -2.07 1.90; Cl11 -2.07 1.70 1.55; N12 0.90 1.91 2.05; H13 0.72 3.07 1.07; H14 0.48 2.30 2.90; H15 1.91 1.85 2.26; Ta(s) 0.12 0.15 -1.30; Ta(s) -1.18 2.69 -0.52; Ta(s) -1.16 -2.41 -0.48; N(s) 0.59 -1.39 0.09; N(s) 0.55 3.68 0.06"}}, "notes": ["Past the top further bonds part, to give Ta(CH3)2(NH2)* + 2 Cl* + H*, so the path doesn't end at the equation's products, and any backward rate follows only from detailed balance."], "doubts": ["Some of these results are doubtful; see the notes after them."], "notes_on_the_results": {"doubts": ["Ta(CH3)2(NH2)Cl2* is 0.25 eV higher in rev-vdW-DF2 in the lowest pose found with no bond past the usual limit."]}, "run_times": ["a search for a fragment's poses with the learned potential PET-MAD (111 atoms): 1,112 s on 16 vCPUs (AMD EPYC).", "a search for a step's saddles with the learned potential PET-MAD (111 atoms): 2,783 s on 16 vCPUs (Intel Xeon).", "rev-vdW-DF2 search for a saddle and its ends in our DFT code, with the learned potential PET-MAD choosing the steps, 2 runs (111 atoms): 3,325 to 3,719 s each on 16 vCPUs (Intel Xeon).", "rev-vdW-DF2 relaxation of a slab in our DFT code (96 atoms): 72 s on 16 vCPUs (AMD EPYC).", "rev-vdW-DF2 single point on a slab in our DFT code, with a search for lower electronic states, 2 runs (96 atoms): 88 to 674 s each on 16 vCPUs (AMD EPYC, Intel Xeon).", "r²SCAN+rVV10 single point on a slab in our DFT code, with a search for lower electronic states, 2 runs (96 to 111 atoms): 280 to 316 s each on 16 vCPUs (AMD EPYC).", "optB88-vdW single point on a slab in our DFT code, with a search for lower electronic states, 2 runs (96 to 111 atoms): 127 to 196 s each on 16 vCPUs (Intel Xeon).", "RPBE single point on a slab in our DFT code, with a search for lower electronic states, 2 runs (96 to 111 atoms): 103 to 119 s each on 16 vCPUs (AMD EPYC, Intel Xeon).", "searches for saddles and their ends with a learned potential, and not DFT (111 atoms): 20 s on one shared H100.", "a run of our DFT code that needed more memory (111 atoms): 880 s on 16 vCPUs (AMD EPYC).", "rev-vdW-DF2 single point on a slab in our DFT code, with a search for lower electronic states (111 atoms): 353 s on 32 vCPUs (AMD EPYC).", "rev-vdW-DF2 force constants of an adsorbate by finite differences in our DFT code, 3 runs (111 atoms): 974 to 1,072 s each on 16 vCPUs (AMD EPYC)."]}